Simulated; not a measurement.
{"formula": "Mo2C", "space_group": "R-3m", "property": "electron–phonon coupling and superconductivity", "method": {"name": "Harmonic phonons and their coupling to the electrons by linear response in r²SCAN, without spin–orbit coupling, and then the isotropic Eliashberg equations, with an assumed μ* of 0.13, the conventional value (arXiv:cond-mat/9604124), which we take at the phonons' root mean square energy", "program": "dft", "known_error": "In our tests on 39 superconductors it gave 0.3 to 5.5 times the measured transition temperature, and typically 1.3 times, on 20 its λ was typically 1.5 times the value inferred from experiment, and a few metals that hardly superconduct, or don't, got transitions of up to 12 K."}, "notes": ["The mesh of phonons stands for a supercell 12 Å wide. The electrons' smearing of 0.4 eV, with which the phonons were calculated, can hide a weak charge-density wave. For the sums over the Fermi surface, the phonons and their coupling were interpolated onto a much denser mesh.", "Our own script gets the gap at 0 K, which is Δ and not 2Δ, from the isotropic transition by Mitrović's fit, the coherence length from that gap, and the penetration depth from λ and the plasma energy, as means over directions for a crystal without defects."], "values": {"electron_phonon_coupling_lambda": 0.51, "lambda_by_the_element_that_moves": {"Mo": 0.43, "C": 0.08}, "three_lowest_branches_share_of_lambda_percent": 55, "most_strongly_coupled_share_of_the_zone_that_gives_half_of_lambda_percent": 45, "superconducting_temperature_K": 2.0, "superconducting_temperature_at_other_mu_star_K": {"0.10": 3.4, "0.16": 1.1}, "superconducting_temperature_anisotropic_K": 2.1, "superconducting_temperature_by_mcmillans_formula_K": 2.3, "superconducting_temperature_by_allen_and_dynes_formula_K": 2.4, "superconducting_gap_meV": 0.31, "gap_spread_percent": 49, "london_penetration_depth_nm": 40, "coherence_length_nm": 270, "sommerfeld_coefficient_with_phonon_enhancement_mJ_per_K2_per_mol_of_formula_units": 5.1, "states_of_both_spins_at_fermi_level_per_eV_per_atom": 0.48, "plasma_energy_eV": 6.1, "root_mean_square_fermi_speed_1e6_m_per_s": 0.61, "coupling_weighted_logarithmic_mean_phonon_energy_meV": 25, "coupling_weighted_root_mean_square_phonon_energy_meV": 35, "lambda_times_mean_square_phonon_energy_meV2": 640, "phonon_energy_below_which_half_of_lambda_lies_meV": 23, "highest_phonon_energy_meV": 86}, "measured": ["Measured on MoC0.5 (α-Mo2C, orthorhombic, Pbcn): Sommerfeld coefficient 2.27 mJ/(K²·mol of atoms) (carbon ordered, low-temperature heat capacity).", "Measured on Mo2C (Pbcn): Sommerfeld coefficient 1.87 mJ/(K² mol of atoms) (at a low temperature, from the heat capacity, on a polycrystal).", "Measured on Mo2C (Pbcn): electron–phonon coupling constant 0.51 (polycrystal, by McMillan's formula, inverted McMillan formula).", "Measured on Mo2C (phase not stated): superconducting temperature 2.78 K."], "structure": {"cell": {"a": 2.979, "c": 14.483}, "sites": [["Mo", "6c", 0, 0, 0.2484], ["C", "3a", 0, 0, 0]], "relaxed_in": "r²SCAN", "starting_structure": "a calculated one from the Alexandria database"}, "ground_state": {"method": "r²SCAN", "program": "dft", "energy_above_hull_meV_per_atom": 69, "magnetic_order": "none"}, "notes_on_the_results": {"notes": ["The anisotropic transition temperature is from equations that let the gap vary over the Fermi surface, and follow the density of states away from the Fermi level. At a quarter of that temperature, the middle 90% of the states at the Fermi level have gaps of 0.23 to 0.38 meV, a spread of 49% of their mean.", "With an eighth of the points on the mesh for the Fermi surface, λ comes out within 1%, and the transition within 0.1 K. The full mesh's density of states is within 3% of the converged one. The phonons' own mesh wasn't refined.", "The remaining notes are on the crystal's structure and ground state.", "The crystal lies 69 meV per atom above another structure of this formula, one from the Materials Project in space group Pbcn."]}, "run_times": {"this_property": ["r²SCAN single point (3 atoms, 256 k-points): 6 s on 4 vCPUs (Intel Xeon).", "r²SCAN relaxation (3 atoms, 1,323 k-points, 4 steps): 9 s on 4 vCPUs (Intel Xeon).", "r²SCAN relaxation (3 atoms, 5,324 k-points, 4 steps): 13 s on 16 vCPUs (Intel Xeon).", "r²SCAN DFPT electron–phonon coupling with its ground state, Boltzmann resistivity and Eliashberg equations (3 atoms, 864 k-points, 32-point q-mesh, 16,384-point fine k- and q-mesh): 12 min on 16 vCPUs (Intel Xeon).", "Together these used 3.3 vCPU-hours."]}}